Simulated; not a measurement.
{"material": "GaN with Sr on 25% of the cation sites and Sn on 25% of the cation sites, stress-free", "series": ["GaN with 12 X on cation sites and 12 Sn on cation sites, in a cell of 48 formula units, stress-free: the element X changes", "GaN with 12 Sr on cation sites and 12 X on cation sites, in a cell of 48 formula units, stress-free: the element X changes", "GaN with n Sr on cation sites and n Sn on cation sites, in a cell of 48 formula units, stress-free: the number n changes"], "method": "Plane-wave PAW DFT in our DFT code, with static nuclei, in a neutral periodic cell of 48 formula units, Ga24Sr12Sn12N48. Structures were searched with the learned potential PET-MAD, which also proposed the steps, and relaxed on r²SCAN+rVV10's forces at the k-point (¼, ¼, ¼). Values in r²SCAN, PBEsol and LDA are each relaxed again in that functional, on its own lattice, and HSE06's are single points on the r²SCAN+rVV10 structures. Energies, gaps and charges are taken on four k-points that include Γ, after a search for lower electronic states, which also tries spin in the main method, and in the others if the gap is narrow. A gap is between the last filled and the first empty level there, a defect's included. The smooth cutoff is centred at 570 eV, or 510 eV in HSE06. The cell's size and c/a are free, and it keeps its hexagonal or cubic shape. The cations are in one fixed quasi-random arrangement. Coordinations are Hoppe's effective ones, with their weighted bond lengths. The layered structure is the wurtzite's own cell, relaxed with each column's mean buckling held at zero, so it needn't be a minimum. Rock salt and zinc blende have a quasi-random arrangement of their own. Two cells' levels are lined up by the mean electrostatic potential at their N atoms. There is no vibrational, surface or interface energy.", "known_errors": ["The checks against measurements give mean differences, for r²SCAN+rVV10 unless another method is named. Our marks were set beforehand. A value's is in brackets, and changes between compositions or stresses have to be within 50% of their size, with 80% going the right way.", "The lattice constant a, against AlScN and GaScN films: 0.8% off on 13 values (mark 1%); the changes are 31% off; 9 of 9 go the right way. This met our marks.", "The ratio c/a, against AlScN, AlBN, GaScN and ZnMgO films: 0.9% off on 20 values (mark 1.5%); the changes are 33% off; 12 of 12 go the right way. This met our marks.", "The HSE06 gap, against AlScN, AlBN, AlYN and ZnMgO films: 12% off on 13 values (mark 10%); the changes are 39% off; 7 of 8 go the right way. This missed our marks.", "The dopant's share past which rock salt is lower than wurtzite, against where it first appears in films: 33% off on 4 values (mark 25%). This missed our marks. It's 49% against 35 to 40% in AlScN, 37% against 58% in ZnMgO, and 19% against 30% in AlCrN.", "Other dopants weren't checked, nor the effects of vacancies or strain.", "VASP's r²SCAN+rVV10 differs by 1% on 7 energies (of 339 meV per formula unit on average).", "In undoped crystals, on 33 energies (of 350 meV per formula unit on average), the differences from the RPA are 3% for r²SCAN+rVV10, 5% for r²SCAN, 9% for PBEsol, 6% for LDA and 4% for HSE06.", "A doped cell's stress-free phases are searched twice, the second time harder. So a lower form may remain.", "Another quasi-random arrangement of the dopants changed 36 energies between phases by 5% on average, and 27 meV per formula unit at most."], "doubts": ["Some of these results are doubtful; see the notes after them."], "energy_over_the_wurtzite_phase_meV_per_formula_unit": {"zinc blende": {"r²SCAN+rVV10": 70.0, "r²SCAN": 68.7, "PBEsol": 64.5, "LDA": 66.2, "HSE06": 71.6, "methods_agree_on_the_sign": "yes"}}, "lowest_of_these": {"r²SCAN+rVV10": "wurtzite", "r²SCAN": "wurtzite", "PBEsol": "wurtzite", "LDA": "wurtzite", "HSE06": "wurtzite"}, "changes": {"from": "GaN, stress-free", "the zinc blende phase's energy over the wurtzite phase's, in meV per formula unit": {"r²SCAN+rVV10": 56.3, "r²SCAN": 54.7, "PBEsol": 52.9, "LDA": 55.4, "HSE06": 52.7, "methods_agree_on_the_sign": "yes"}, "the wurtzite phase's gap, in eV": {"r²SCAN+rVV10": -2.34, "r²SCAN": -2.32, "PBEsol": -1.89, "LDA": -2.12, "HSE06": -2.61, "methods_agree_on_the_sign": "yes"}, "the wurtzite phase's last filled and first empty levels, in eV": {"HSE06": [0.75, -1.87]}}, "phases": {"wurtzite": {"search": "PET-MAD relaxed 51 starts, of which 51 kept this phase, and r²SCAN+rVV10 refined 2.", "r²SCAN+rVV10": {"a_A": 3.466, "c_A": 5.503, "c_over_a": 1.588, "mean_u": 0.3844, "least_and_most_buckling_of_a_column_A": [0.18, 0.93], "volume_per_cation_site_A3": 28.62, "by_element": {"Ga": {"coordination": 3.8, "bond_A": 1.971, "bader_charge_e": 1.61}, "Sr": {"coordination": 4.1, "bond_A": 2.449, "bader_charge_e": 1.45}, "Sn": {"coordination": 3.8, "bond_A": 2.074, "bader_charge_e": 1.94}, "N": {"coordination": 3.1, "bond_A": 2.016, "bader_charge_e": -1.66}}}, "r²SCAN": {"a_A": 3.476, "c_A": 5.522}, "PBEsol": {"a_A": 3.467, "c_A": 5.51}, "LDA": {"a_A": 3.434, "c_A": 5.455}, "gap_eV": {"r²SCAN+rVV10": 0.03, "r²SCAN": 0.04, "PBEsol": 0.0, "LDA": 0.01, "HSE06": 0.65}}, "layered hexagonal (held flat)": {"not_found": "In r²SCAN+rVV10 it distorted past our own limit of 0.40 Å rms. It ended 0.41 Å rms from that lattice's sites. That end lies at +264.6 meV per formula unit from the wurtzite phase."}, "rock salt": {"search": "PET-MAD relaxed 27 starts, of which 0 kept this phase, and r²SCAN+rVV10 refined 2.", "not_found": "In r²SCAN+rVV10 it distorted past our own limit of 0.40 Å rms. It ended 0.47 Å rms from that lattice's sites. That end lies at +230.5 meV per formula unit from the wurtzite phase."}, "zinc blende": {"search": "PET-MAD relaxed 51 starts, of which 51 kept this phase, and r²SCAN+rVV10 refined 2.", "r²SCAN+rVV10": {"a_A": 4.864, "volume_per_cation_site_A3": 28.76, "by_element": {"Ga": {"coordination": 3.7, "bond_A": 1.966, "bader_charge_e": 1.59}, "Sn": {"coordination": 3.9, "bond_A": 2.081, "bader_charge_e": 1.93}, "Sr": {"coordination": 4.0, "bond_A": 2.429, "bader_charge_e": 1.45}, "N": {"coordination": 3.1, "bond_A": 2.015, "bader_charge_e": -1.64}}}, "r²SCAN": {"a_A": 4.88}, "PBEsol": {"a_A": 4.867}, "LDA": {"a_A": 4.815}, "gap_eV": {"r²SCAN+rVV10": 0.04, "r²SCAN": 0.06, "PBEsol": 0.0, "LDA": 0.0, "HSE06": 0.72}, "last_filled_and_first_empty_levels'_shifts_from_the_wurtzite_phase_eV": {"HSE06": [-0.02, 0.05]}}}, "r²SCAN+rVV10_structure_of_the_wurtzite_phase": {"cell_A": [[10.397, 0.0, 0.0], [0.0, 12.005, 0.0], [0.0, 0.0, 11.006]], "fractional_positions": {"Ga": "0.0050 0.9989 0.9956; 0.1695 0.2423 0.9916; 0.9899 0.0138 0.4982; 0.1429 0.2590 0.5059; 0.9811 0.1774 0.7451; 0.1412 0.4073 0.7399; 0.9838 0.6594 0.2613; 0.9872 0.4987 0.5131; 0.9921 0.6544 0.7395; 0.3380 0.1773 0.2584; 0.5090 0.4197 0.2659; 0.5040 0.2551 0.4976; 0.5122 0.9295 0.2693; 0.5220 0.9094 0.7541; 0.8287 0.2585 0.9781; 0.6777 0.9992 0.5025; 0.8364 0.2473 0.5098; 0.6689 0.1684 0.7344; 0.8295 0.4173 0.7411; 0.6701 0.4964 0.9990; 0.8264 0.9142 0.2675; 0.6766 0.4979 0.5089; 0.8339 0.7494 0.5017; 0.6830 0.6602 0.7459", "Sr": "0.9888 0.1627 0.2250; 0.1558 0.4053 0.2494; 0.1580 0.9261 0.2333; 0.1432 0.9187 0.7601; 0.3697 0.0083 0.9958; 0.3437 0.0121 0.4932; 0.3238 0.1649 0.7264; 0.5132 0.4071 0.7509; 0.3195 0.4795 0.0120; 0.3318 0.6696 0.7513; 0.7232 0.0113 0.0045; 0.8396 0.7549 0.0007", "Sn": "0.9896 0.4922 0.9854; 0.1621 0.7473 0.0112; 0.1416 0.7551 0.5016; 0.5113 0.2582 0.0077; 0.5138 0.7451 0.9965; 0.3371 0.6651 0.2560; 0.3217 0.4801 0.5018; 0.5148 0.7529 0.5138; 0.6629 0.1649 0.2588; 0.8195 0.4178 0.2515; 0.6680 0.6688 0.2618; 0.8381 0.9207 0.7266", "N": "0.9421 0.9797 0.1582; 0.1950 0.2256 0.1630; 0.9905 0.1747 0.4458; 0.1377 0.4206 0.4617; 0.9724 0.0330 0.6673; 0.1209 0.2599 0.6795; 0.9936 0.1661 0.9382; 0.1300 0.3914 0.9228; 0.9627 0.5149 0.1757; 0.1518 0.7125 0.2015; 0.9817 0.6544 0.4403; 0.1359 0.9184 0.4578; 0.9848 0.4970 0.6916; 0.1316 0.7320 0.6792; 0.0251 0.6495 0.9195; 0.1655 0.9145 0.9932; 0.3704 0.0195 0.2366; 0.5036 0.2603 0.2072; 0.3238 0.2217 0.4353; 0.5181 0.4201 0.4493; 0.3601 0.9618 0.7192; 0.5248 0.2286 0.6606; 0.3426 0.2087 0.9339; 0.5236 0.4190 0.9710; 0.3571 0.5005 0.2399; 0.5052 0.7601 0.1998; 0.3325 0.6741 0.4528; 0.5392 0.9046 0.4404; 0.3033 0.4745 0.6869; 0.5425 0.7514 0.6941; 0.3364 0.6780 0.9792; 0.5585 0.8930 0.9285; 0.6695 0.9969 0.2223; 0.7966 0.2675 0.1624; 0.6750 0.1666 0.4459; 0.8301 0.4134 0.4437; 0.6694 0.0037 0.6830; 0.8237 0.2591 0.6890; 0.6713 0.1918 0.9156; 0.8218 0.4174 0.9280; 0.6585 0.5059 0.1942; 0.8325 0.7522 0.2263; 0.6736 0.6580 0.4496; 0.8349 0.9150 0.4500; 0.6977 0.5136 0.6781; 0.8369 0.7442 0.6835; 0.6570 0.6412 0.9273; 0.8954 0.9154 0.8966"}}, "notes_on_the_results": {"doubts": ["In r²SCAN+rVV10 the wurtzite phase has almost no gap, for which these k-points are few.", "In r²SCAN+rVV10 the zinc blende phase has almost no gap, for which these k-points are few."]}, "run_times": ["one phase's search with PET-MAD, and its r²SCAN+rVV10 relaxations in our DFT code, 6 runs (96 atoms): 187 to 505 s each on 8 vCPUs (AMD EPYC, Intel Xeon).", "one route's r²SCAN+rVV10 relaxations and elastic bands in our DFT code, with starts and steps from PET-MAD (96 atoms): 1,718 s on 8 vCPUs (Intel Xeon).", "r²SCAN+rVV10 single points in our DFT code, with a search for lower electronic states and Bader charges (96 atoms): 1,044 s on 8 vCPUs (AMD EPYC).", "the phases, bands and saddle relaxed again in r²SCAN, in our DFT code, with steps from PET-MAD (96 atoms): 965 s on 8 vCPUs (AMD EPYC).", "r²SCAN single points in our DFT code, with a search for lower electronic states (96 atoms): 1,118 s on 8 vCPUs (AMD EPYC).", "the phases, bands and saddle relaxed again in PBEsol, in our DFT code, with steps from PET-MAD (96 atoms): 948 s on 8 vCPUs (Intel Xeon).", "PBEsol single points in our DFT code, with a search for lower electronic states (96 atoms): 1,925 s on 8 vCPUs (Intel Xeon).", "the phases, bands and saddle relaxed again in LDA, in our DFT code, with steps from PET-MAD (96 atoms): 614 s on 8 vCPUs (AMD EPYC).", "LDA single points in our DFT code, with a search for lower electronic states (96 atoms): 2,231 s on 8 vCPUs (Intel Xeon).", "HSE06 single points in our DFT code, with a search for lower electronic states (96 atoms): 120 s on one H100."]}